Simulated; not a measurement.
{"step": "AlH2(dmap)* → AlH2* + dmap*", "abbreviations": {"dmap": "1-dimethylamino-2-propoxide, C5H12NO"}, "face": "Ni(111)", "about": "Part of a network of reactions for the thermal atomic layer deposition of Ni on itself. The slab was cut from the crystal at rev-vdW-DF2's lattice (a = 3.497 Å), and is 6.1 Å thick, with its lowest 50% of atoms held. It's a magnet in rev-vdW-DF2, with up to 0.7 μB on an atom, and the learned potentials that proposed its structures take no spin. In rev-vdW-DF2's tests of this slab with Cl, CO and an adatom, a finer k-mesh than the energies' moved an energy of adsorption by up to 0.01 eV (0.8%), a wider cell (where the site was the same) by 0.007 eV (0.4%), and more held layers by 0.01 eV (0.6%), where the percentages are of those energies' mean size. r²SCAN+rVV10 makes the clean slab a stronger magnet than rev-vdW-DF2 does (0.81 μB an atom against 0.65), and can stand apart on it: counted from CH₄ and H₂, it puts a C atom 0.48 eV higher, against at most 0.13 on the pure metals without spin.", "method": "Plane-wave PAW DFT in our DFT code. rev-vdW-DF2 made the structures and vibrations, from starts that learned potentials proposed, and r²SCAN+rVV10, optB88-vdW and RPBE are single points on those structures. optB88-vdW is close kin to rev-vdW-DF2, so their agreement shows little, and RPBE has no dispersion, so it binds large fragments too weakly. A star marks what is adsorbed. Each fragment is alone in its cell on a clean face, where a film that grows is crowded and rough. Energies are electronic, with no zero-point energy unless they say so. The slab is Ni64, with its lowest 32 atoms held, in a cell of 0.85 nm² by 25 Å, with a dipole correction. Its k-mesh is 2×2 shifted for structures and 3×3 shifted for energies, which are extrapolated from a Gaussian smearing of 0.2 eV. Each energy had a search for lower electronic states. rev-vdW-DF2's also tested for a magnet, and the other methods have spin only where it found one. Wavenumbers are with the slab held still, so by the reduced mass the stretch of a bond to one of its atoms is too low, by up to about half where that atom is much the lighter. Reactants and products are each at their lowest found, and apart, from runs that aren't among those timed here. Free molecules and solids were relaxed in rev-vdW-DF2 too, in cells and meshes of their own, and each method has one cutoff for them and the slab. Atoms count as bonded within 1.22 times the sum of their covalent radii plus 0.1 Å, and hollows of different stacking aren't told apart.", "search": "The learned potential PET-MAD began 64 scans, and refined the lowest. Another learned potential climbed from 32 copies of the lowest tops. A second search began from a low pose of AlH2(dmap)* that DFT had relaxed. DFT tried 5 of the lowest paths, and a lower one may exist. Moves between sites and conformers are taken to be faster than the step. One calculator jumped between all these structures, which is the likely cause of any warning on its trajectory's energy.", "known_errors": ["Against 15 barriers of small molecules on Ru, Rh, Ir and NiAl, derived from measurements (three are those of functionals that match molecular beams, one of them RPBE), the mean absolute error was 0.41 eV (46% of the mean size) in rev-vdW-DF2, 0.50 (55%) in r²SCAN+rVV10, 0.35 (39%) in optB88-vdW and 0.16 (18%) in RPBE. On average rev-vdW-DF2 put the 7 from the gas 0.56 eV (77%) too low, the 5 splittings on the surface 0.29 eV (31%) too low and the 3 recombinations 0.28 eV (22%) too high. In rev-vdW-DF2, 29 differences between them of over 0.2 eV (0.87 on average) were 58% off, and 86% had the right sign. So rev-vdW-DF2 missed our pass mark (0.2 eV and 25%, with differences under 50% off and 85% right in sign). RPBE met it. Trends between faces are barely tested. No measured case had a halogen, a precursor or a large ligand, or was on Mo or a silicide.", "In all 26 whole reactions that were checked against tabulated enthalpies (of metal halides, carbonyls and RuO₄), all four methods put the way from the gaseous precursor to the film too far uphill, by a mean 1.6 to 1.9 eV a molecule (47% to 57% of the mean size). Their spread doesn't show this error, and how it's shared among the steps is unknown.", "A random 162 steps were searched again on PET-MAD alone, about three times as hard and from another seed. In rev-vdW-DF2 its top was over 0.1 eV lower (about 14% of a typical barrier) in 24, and that much higher in 11. Only 10 of the lower ones were converged saddles that lead to the products, and those were at most 0.5 eV lower.", "As a test of the program alone, VASP made r²SCAN+rVV10 single points on the same structures for 1099 steps of smaller fragments without spin. Its barriers differed from our DFT code's by a mean 0.004 eV (0.6% of their mean size), and by at most 0.03."], "outcome": "On the lowest proposed path DFT couldn't converge this step's saddle, so the barrier is only an estimate, which may be too high or too low. The top is no stationary point: DFT relaxed it with its reacting coordinates held where PET-MAD's path was highest, and with springs on any other bond within the adsorbate that was about to part. ", "in_rev-vdW-DF2": {"apart": {"AlH2(dmap)*": "Al to 3 Ni; N to 1 Ni; H to 1 Ni (×2)", "dmap*": "O to 3 Ni; N to 1 Ni"}, "at_the_top": {"bonds_to_the_slab_Å": {"Al1–Ni(s)": [2.35, 2.35, 2.38], "O8–Ni(s)": [1.85], "N12–Ni(s)": [2.14], "H21–Ni(s)": [1.61, 1.75], "H22–Ni(s)": [1.61, 1.78]}, "own_bonds_Å": {"C2–C6": 1.53, "C6–O8": 1.4, "C6–C9": 1.53, "C9–N12": 1.49, "N12–C13": 1.48, "N12–C17": 1.48, "Al1–H21": 1.9, "Al1–H22": 1.9}, "bader_charge_e": -0.03, "bader_charges_e": {"Al1": 1.17, "C2": 0.01, "C6": 0.57, "O8": -1.03, "C9": 0.27, "N12": -0.91, "C13": 0.28, "C17": 0.28}, "work_function_eV": {"clean": 5.33, "with_it": 3.93}, "d_band_centre_of_the_bonded_atoms_when_clean_eV": -1.46, "moment_of_the_cell_μB": {"clean": 41.45, "with_it": 39.98}, "largest_move_of_a_slab_atom_Å": 0.27, "wavenumbers_cm-1": "12i 44 69 77 104 114 160 183 212 225 229 243 301 320 347 357 375 413 436 468 476 487 547 723 803 849 877 886 916 974 994 1047 1058 1074 1113 1143 1157 1211 1238 1251 1263 1280 1310 1331 1344 1373 1393 1401 1410 1417 1423 1424 1434 1446 2815 2828 2867 2877 2880 2885 2944 2967 2976 2979 3012 3032", "structure_Å": "Al1 0.00 0.00 1.84; C2 -3.06 3.53 3.34; H3 -3.19 2.45 3.46; H4 -3.69 3.86 2.50; H5 -3.39 4.04 4.26; C6 -1.59 3.83 3.03; H7 -0.98 3.48 3.90; O8 -1.13 3.11 1.92; C9 -1.40 5.35 2.93; H10 -2.18 5.79 2.27; H11 -1.54 5.77 3.94; N12 -0.08 5.81 2.40; C13 1.04 5.07 3.02; H14 0.99 4.01 2.71; H15 0.98 5.14 4.12; H16 1.98 5.50 2.67; C17 0.06 7.24 2.80; H18 -0.79 7.82 2.40; H19 0.07 7.32 3.90; H20 0.99 7.65 2.39; H21 -1.77 0.26 1.18; H22 1.05 1.44 1.17; Ni(s) -1.31 -0.81 0.06; Ni(s) 1.24 -0.84 -0.01; Ni(s) 0.02 1.39 -0.06; Ni(s) -1.30 3.52 0.12; Ni(s) -0.03 5.67 0.26; Ni(s) -2.52 1.34 0.04; Ni(s) 2.44 1.36 0.06"}}, "notes": ["AlH2* has no energy, as it relaxed to AlH* + H*.", "Past the top further bonds part, to give Al* + dmap* + 2 H*, so the path doesn't end at the equation's products, and any backward rate follows only from detailed balance.", "No barrier was sought between the gas and its adsorbed state."], "run_times": ["a search for a fragment's poses with the learned potential PET-MAD (86 atoms): 2,090 s on 16 vCPUs (Intel Xeon).", "a search for a step's saddles with the learned potential PET-MAD, 2 runs (86 atoms): 4,830 to 5,492 s each on 16 vCPUs (AMD EPYC).", "rev-vdW-DF2 search for a saddle and its ends in our DFT code, with the learned potential PET-MAD choosing the steps, 2 runs (86 atoms): 6,062 to 7,058 s each on 16 vCPUs (AMD EPYC, Intel Xeon).", "rev-vdW-DF2 relaxation of a slab in our DFT code (64 atoms): 78 s on 16 vCPUs (AMD EPYC).", "rev-vdW-DF2 single point on a slab in our DFT code, with a search for lower electronic states, 3 runs (64 to 86 atoms): 123 to 261 s each on 16 vCPUs (AMD EPYC, Intel Xeon).", "r²SCAN+rVV10 single point on a slab in our DFT code, with a search for lower electronic states, 2 runs (64 to 86 atoms): 859 to 1,270 s each on 16 vCPUs (AMD EPYC, Intel Xeon).", "optB88-vdW single point on a slab in our DFT code, with a search for lower electronic states, 2 runs (64 to 86 atoms): 429 to 463 s each on 16 vCPUs (Intel Xeon).", "RPBE single point on a slab in our DFT code, with a search for lower electronic states, 2 runs (64 to 86 atoms): 147 to 187 s each on 16 vCPUs (AMD EPYC, Intel Xeon).", "searches for saddles and their ends with a learned potential, and not DFT (86 atoms): 23 s on one shared H100.", "rev-vdW-DF2 relaxation of a held top in our DFT code, with the learned potential PET-MAD choosing the steps (86 atoms): 137 s on 16 vCPUs (AMD EPYC).", "rev-vdW-DF2 force constants of an adsorbate by finite differences in our DFT code, 4 runs (86 atoms): 1,013 to 3,101 s each on 16 vCPUs (Intel Xeon)."]}